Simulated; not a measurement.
{"formula": "Cs2PbBe2Se4", "space_group": "C2/m", "property": "relaxed structure and formation energy", "method": {"name": "r²SCAN+rVV10", "program": "dft"}, "notes": ["A learned potential took the relaxation's first steps, and DFT finished it. No distortion of lower symmetry was looked for, except any that an order of spins or orbitals brings, so the crystal may be unstable against one.", "The values with spin–orbit coupling rest on a further run, with no atom moved. All the others leave it out. In our tests on four compounds of Pb, formation energies lay 0.12 eV per atom below measured enthalpies on average without the coupling, and 0.03 below with it.", "The hull is built from a list of measured and predicted phases of these elements, in the same method. Most of those were relaxed by a learned potential and then loosely by DFT, which in a few left the potential's cell as it was.", "Without spin–orbit coupling, which lowers free atoms of Tl, Pb, Bi and Po, the cohesive energy is too high.", "A label such as Se1 counts that element's sites, in the structure's order.", "The formation energy is relative to bcc Cs, fcc Pb, hcp Be and trigonal Se.", "Our list of phases has no other structure of this formula, so none was compared.", "Without spin–orbit coupling, the gap in r²SCAN+rVV10 of a compound of Pb, Bi or Po can be far wider than the real one, as it is in PbTe and Bi₂Te₃.", "With spin–orbit coupling a gap in r²SCAN+rVV10 is usually too narrow, so it needn't be nearer the real one than the gap without."], "values": {"formation_energy_eV_per_atom": -1.018, "energy_above_hull_meV_per_atom": 53, "cohesive_energy_eV_per_atom": 3.6, "band_gap_eV": 1.45, "gap_is_direct": false, "least_direct_gap_eV": 1.73, "density_g_per_cm3": 5.35, "volume_Å3_per_atom": 27.85, "magnetic_order": "none", "formation_energy_with_spin_orbit_eV_per_atom": -0.993, "band_gap_with_spin_orbit_eV": 1.29, "least_direct_gap_with_spin_orbit_eV": 1.57, "dimensions_of_bonding": 3, "is_polar": false, "nearest_neighbours_Å": {"Be–Se": 2.18, "Pb–Se": 3.01, "Cs–Se": 3.53}, "neighbours": {"Cs": "7 Se at 3.53 to 3.82 Å", "Pb": "6 Se (4 at 3.01 and 2 at 3.10 Å) [PbSe₆ octahedron, angles 77 to 103°]", "Be": "4 Se (1 at 2.18, 1 at 2.29 and 2 at 2.41 Å) [BeSe₄ tetrahedron, uneven bonds, angles 101 to 116°]", "Se1": "3 Be (1 at 2.29 and 2 at 2.41 Å), 1 Pb at 3.10 Å and 3 Cs (2 at 3.67 and 1 at 3.82 Å)", "Se2": "1 Be at 2.18 Å, 2 Pb at 3.01 Å and 4 Cs (2 at 3.53 and 2 at 3.61 Å)"}, "shortest_distances_of_other_pairs_Å": {"Be–Be": 2.98, "Pb–Be": 3.56}, "lowest_mixture_of_other_formulas": [{"formula": "Cs2Be3Se4", "space_group": "Ibam", "share_of_atoms": 0.5, "formation_energy_eV_per_atom": -1.144, "structure_is_by_analogy": true}, {"formula": "Cs2BeSe2", "space_group": "P2_1/c", "share_of_atoms": 0.278, "formation_energy_eV_per_atom": -1.264, "structure_is_by_analogy": true}, {"formula": "PbSe", "space_group": "Fm-3m", "share_of_atoms": 0.222, "formation_energy_eV_per_atom": -0.669, "structure_is_from": "the Materials Project"}], "energy_above_that_mixture_meV_per_atom": 53}, "structure": {"cell": {"a": 15.956, "b": 4.03, "c": 8.336, "beta": 110.74}, "sites": [["Cs", "4i", 0.1324, 0, 0.524], ["Pb", "2a", 0, 0, 0], ["Be", "4i", 0.323, 0, 0.0343], ["Se", "4i", 0.2074, 0, 0.1362], ["Se", "4i", 0.4573, 0, 0.2286]], "relaxed_in": "r²SCAN+rVV10", "before_relaxation": {"source": "a calculated one from the Alexandria database", "space_group": "C2/m", "cell": {"a": 16.221, "b": 4.09, "c": 8.505, "beta": 111.16}, "sites": [["Cs", "4i", 0.1307, 0, 0.5301], ["Pb", "2a", 0, 0, 0], ["Be", "4i", 0.3225, 0, 0.0335], ["Se", "4i", 0.2079, 0, 0.133], ["Se", "4i", 0.4569, 0, 0.2248]]}}, "notes_on_the_results": {"notes": ["Through its 6 Se, Pb shares edges with 2 Pb and 4 Be, and corners with 2 Be. Through its 4 Se, Be shares edges with 2 Pb and 2 Be, and corners with 1 Pb and 2 Be (Be–Se–Be 113°). That count leaves out Cs.", "No moments survive from a start with parallel spins.", "The band gap is indirect, from a point near k = (1, 0.15, −0.5) to the zone-boundary point k = (0, 0, 0.5). The least direct gap lies at a point near k = (0, 0.11, 0.47). Here k is in the reciprocal axes of the conventional cell."], "on_the_method": {"known_error": "On compounds with a large volume per atom in our tests, it missed measured formation enthalpies by 0.06 eV per atom and volumes by 1.7% on average. Its competing phases and elements may have used any of our builds. Put on one zero, their energies agreed within 0.13 meV per atom in nine of ten, but about one magnetic run in fifty ended in another state."}}, "run_times": {"relaxation_and_ground_state": ["The learned potential PET-MAD, first guess at the structure, which DFT may not use (9 atoms): 16 s on 4 vCPUs (AMD EPYC).", "r²SCAN+rVV10 single point, 3 runs (9 atoms): from 11 s (24 k-points) to 30 s (160 k-points) on 4 vCPUs (Intel Xeon), summing to 62 s.", "r²SCAN+rVV10 relaxation (9 atoms, 36 k-points, 5 steps): 26 s on 4 vCPUs (Intel Xeon).", "r²SCAN+rVV10 single point with band energies (9 atoms, 36 k-points, bands at 86 k-points): 9 s on 16 vCPUs (Intel Xeon).", "r²SCAN+rVV10 single point with band energies, 2 runs (9 atoms, 36 k-points): 25 s (bands at 53 k-points) and 26 s (bands at 45 k-points) on 4 vCPUs (Intel Xeon).", "r²SCAN+rVV10+SOC single point with band energies, 2 runs (9 atoms, 24 k-points): 8 s (bands at 12 k-points) and 18 s (with a search for the band edges over many further k-points) on 16 vCPUs (Intel Xeon).", "Together these used 20 vCPU-minutes."]}}